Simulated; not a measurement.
{"formula": "Ti2Pd4In3", "space_group": "C2/m", "property": "Bader charges", "method": {"name": "r²SCAN, with Bader's analysis of the density", "program": "our DFT code", "known_error": "In our tests on over 100 crystals, our DFT code's and VASP's mean charges of an element differed by 0.01 e in the median, and by about 0.3 e at most, in perchlorates, where our DFT code's match a calculation with all the electrons."}, "notes": ["Sites are numbered by element in the order of the structure's list, and are given only where an element's atoms differ by 0.05 e or more.", "A Bader charge is not an oxidation state: in a salt it's usually smaller, and in an alloy it also counts how the atoms share the space.", "Our own script averages the atoms' charges, and gives any maximum of the density on a bond between two like atoms of a non-metal or metalloid to those atoms.", "Electrons between the atoms, as in an electride, count as an atom's unless the density has a maximum there.", "The remaining notes are on the crystal's structure and ground state.", "r²SCAN can give a metal moments that are too large, or that the real one lacks, and can choose the wrong order."], "caution": "The crystal's structure or ground state is in some doubt; see the notes after the results.", "structure": {"cell": {"a": 18.963, "b": 4.516, "c": 7.873, "beta": 112.64}, "sites": [["Ti", "4i", 0.1005, 0, 0.7664], ["Ti", "4i", 0.3886, 0, 0.7411], ["Pd", "4i", 0.0612, 0, 0.3806], ["Pd", "4i", 0.1843, 0, 0.1936], ["Pd", "4i", 0.3505, 0, 0.3742], ["Pd", "4i", 0.4606, 0, 0.1333], ["In", "2a", 0, 0, 0], ["In", "2d", 0, 0.5, 0.5], ["In", "4i", 0.2177, 0, 0.572], ["In", "4i", 0.3008, 0, 0.9979]], "relaxed_in": "r²SCAN", "starting_structure": "a calculated one from the Alexandria database"}, "values": {"mean_charges_e": {"Ti": 1.42, "Pd": -0.93, "In": 0.29}, "charges_of_unlike_sites_e": {"Ti1": 1.4, "Ti2": 1.45, "Pd1": -0.89, "Pd2": -0.9, "Pd3": -0.92, "Pd4": -1.01, "In1": 0.4, "In2": 0.49, "In3": 0.28, "In4": 0.13}, "mean_basin_volumes_Å3": {"Ti": 11.1, "Pd": 19.8, "In": 18.1}}, "ground_state": {"method": "r²SCAN", "program": "our DFT code", "energy_above_hull_meV_per_atom": 85, "magnetic_order": "antiferromagnetic"}, "notes_on_the_results": {"notes": ["The remaining notes are on the crystal's structure and ground state.", "The crystal's relaxation began in space group P-3m1 with 9 atoms in the primitive cell, and didn't keep that symmetry.", "Against the structure on which the magnetic orders were first compared, the lowest one's relaxation strains the crystal by up to 3.5% and shifts atoms by up to 0.37 Å."]}, "run_times": {"this_property": ["Our DFT code, r²SCAN single point with Bader charges (36 atoms, 288 k-points, spin-polarised): 13 min on 16 vCPUs (Intel Xeon)."]}}